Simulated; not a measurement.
{"formula": "Ba(SCN)2", "space_group": "C2/c", "property": "quasiparticle band gap", "method": {"name": "G₀W₀ from r²SCAN, without phonons or spin–orbit coupling, but for the values that name the coupling", "program": "dft", "known_error": "In our tests on 44 semiconductors without heavy atoms, none an oxide, G₀W₀ from r²SCAN missed the measured band gap by 0.15 eV on average, and was more often too wide."}, "notes": ["For the gap with spin–orbit coupling, each band edge is moved as the coupling moves it in r²SCAN.", "Excitons absorb light below this gap: by some tens of meV in a covalent semiconductor, by up to several tenths of an eV in an oxide, and by 1 to 4 eV where molecular ions or separate groups, such as NO₂⁻ or VO₄³⁻, hold them.", "The DFT code gives the quasiparticle levels, and our own scripts extrapolate them in plane waves and k-points and interpolate them onto a denser mesh of k-points.", "Coordinates of k are in the reciprocal axes of the conventional cell."], "caution": "Some of these results are doubtful; see the notes after them.", "values": {"band_gap_eV": 6.69, "gap_type": "indirect, but nearly direct", "valence_top_at": "zone-boundary point k = (1, 0, 0)", "conduction_bottom_at": "near k = (1, 0, 0.33)", "least_direct_gap_eV": 6.7, "least_direct_gap_at": "near k = (1, 0, 0.22)", "numerical_error_eV": 0.08, "quasiparticle_weight_at_valence_top": 0.79, "quasiparticle_weight_at_conduction_bottom": 0.82, "gap_between_the_same_states_in_r²SCAN_eV": 4.37, "gap_between_the_same_states_with_bare_exchange_eV": 11.8, "band_gap_with_spin_orbit_eV": 6.69, "conduction_bottom_with_spin_orbit_at": "near k = (0.98, 0.01, −0.31)", "least_direct_gap_with_spin_orbit_eV": 6.71}, "structure": {"cell": {"a": 10.443, "b": 6.86, "c": 8.541, "beta": 89.56}, "sites": [["Ba", "4e", 0, 0.1036, 0.25], ["C", "8f", 0.1204, 0.356, 0.6073], ["N", "8f", 0.0626, 0.2223, 0.5578], ["S", "8f", 0.2011, 0.4617, 0.1777]], "relaxed_in": "r²SCAN", "starting_structure": "a calculated one from the Materials Project"}, "ground_state": {"method": "r²SCAN", "program": "dft", "energy_above_hull_meV_per_atom": 135, "band_gap_eV": 4.36, "magnetic_order": "none"}, "notes_on_the_results": {"notes": ["At their nearest, the two edges' k-points lie 0.25 Å⁻¹ apart.", "Other k-points, in another valley or along a flat band, lie so near an edge in energy that whether the gap is direct is too close to tell. Taken at face value, the valence band is about as high at a point near k = (0.89, 0, 0.33) as at the zone-boundary point k = (1, 0, 0), and the conduction band is 0.01 eV higher at a point near k = (0, 0.53, 0) than at a point near k = (1, 0, 0.33).", "In r²SCAN the valence-band top is at a point near k = (0.89, 0, 0.33), where G₀W₀'s band is too near its own top to tell which is higher.", "On 18 k-points, with the screening and the empty bands cut off at 100 eV, G₀W₀'s gap is an unconverged 6.55 eV. Extrapolating the mesh, from 9 and 18 points, changes that by 0.00 eV. Extrapolating the basis, by runs with harder PAW files and cutoffs of up to 260 eV on a coarser mesh, and by a remainder that is fitted to higher cutoffs in small cells, changes it by +0.14 eV. An edge lies between the mesh's points, where the correction is interpolated. The numerical error is about ±0.08 eV, mostly from the basis.", "Spin–orbit coupling changes r²SCAN's gap by under 0.02 eV."]}, "run_times": {"this_property": ["G₀W₀@r²SCAN quasiparticle energies with their ground state, 3 runs (14 atoms): from 11 s (4 k-points, 735 bands, 100 eV screening cutoff) to 59 s (9 k-points, 735 bands, 100 eV screening cutoff) on 4 vCPUs, summing to 90 s.", "G₀W₀@r²SCAN quasiparticle energies with their ground state, 2 runs (14 atoms): 18 s (4 k-points, 1,512 bands, 165 eV screening cutoff) and 24 s (18 k-points, 735 bands, 100 eV screening cutoff) on 16 vCPUs.", "G₀W₀@r²SCAN quasiparticle energies with their ground state (14 atoms, 4 k-points, 2,952 bands, 260 eV screening cutoff): 37 s on 60 vCPUs (AMD EPYC).", "r²SCAN single point with band energies, 2 runs (14 atoms, 36 k-points): 6 s (bands at 8 k-points) and 6 s (bands at 3 k-points) on 4 vCPUs (AMD EPYC 9R45).", "r²SCAN+SOC single point with band energies (14 atoms, 36 k-points, with a search for the band edges over many further k-points): 3 s on one H100 GPU.", "Together these used 55 vCPU-minutes and 3 s of an H100."]}}